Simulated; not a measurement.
{"formula": "FrKH2", "space_group": "R-3m", "property": "refractive index and optical absorption", "method": {"name": "r²SCAN+rVV10 by independent particles, moved to HSE06's gap, without excitons, local fields, phonons or spin–orbit coupling", "program": "dft", "known_error": "In our tests on 54 crystals with direct gaps over 1.2 eV, it missed the refractive index measured below the gap by 3% on average, while Abbe numbers were about a quarter too high, and absorption near the edge was often only half the measured."}, "notes": ["The onsets share the error of HSE06's gap. In our tests on 150 semiconductors to which it gave 1 to 4 eV, HSE06 missed the measured gap by 0.3 eV on average, and was up to about 1 eV too narrow in ionic ones.", "The remaining notes are on the crystal's structure and ground state.", "Nearly all the compounds of Fr from which the hull is built are copies of like elements' compounds, so a missing competing phase is likelier than usual.", "The gap in r²SCAN+rVV10 is typically 20 to 30% too narrow, by our tests."], "structure": {"cell": {"a": 4.228, "c": 21.177}, "sites": [["Fr", "3a", 0, 0, 0], ["K", "3b", 0, 0, 0.5], ["H", "6c", 0, 0, 0.2388]], "relaxed_in": "r²SCAN+rVV10", "starting_structure": "a guess, made by putting other elements into another crystal's structure, with its cell estimated from like compounds, by learned potentials and a fit to DFT's volumes"}, "values": {"refractive_index_at_long_wavelengths": 1.73, "electronic_permittivity": 3.0, "refractive_index_at_589_nm": 1.8, "refractive_index_at_589_nm_by_polarisation": {"across c": 1.8, "along c": 1.81}, "birefringence_at_long_wavelengths": 0.007, "birefringence_at_589_nm": 0.014, "abbe_number": 13, "onset_of_direct_absorption_at_1_per_μm_eV": 3.13, "onset_above_band_gap_eV": 0.07, "onset_of_direct_absorption_at_10_per_μm_eV": 3.74, "direct_absorption_at_589_nm_per_μm": 0, "efficiency_of_an_ideal_solar_cell_0.5_μm_thick_by_direct_absorption_percent": 3.3}, "ground_state": {"method": "r²SCAN+rVV10", "program": "dft", "energy_above_hull_meV_per_atom": 23, "magnetic_order": "none"}, "notes_on_the_results": {"notes": ["Every transition is moved up by 0.57 eV, which makes the least direct gap 3.06 eV, as in HSE06. That is also its band gap.", "The transition across r²SCAN+rVV10's least direct gap, at Γ, is allowed: its Kane energy 2|p|²/m is 1.61 eV, as a mean over polarisations (0.00 across c and 4.8 along c).", "Some polarisation reaches 1 per μm at 3.06 eV, and at 3.27 eV all of them do, a spread of 0.20 eV. By axis, it is first reached at 3.27 eV across c and 3.06 eV along c.", "Up to 10 eV, the mean ε₂, smoothed by 0.1 eV, has peaks of 3.1 at 5.4 eV, 2.8 at 6.6 eV, 3.1 at 7.8 eV and 0.98 at 9.4 eV.", "Sunlight (AM1.5G) offers 1.6 mA/cm² above the band gap of 3.06 eV, of which a film 500 nm thick on a mirror, with no reflection at its front, absorbs 1.3. With only the radiative loss of a perfect absorber with that gap, a film's efficiency would be 3.3%."]}, "run_times": {"this_property": ["HSE06 single point with band energies (4 atoms, 108 k-points, bands at 1 k-point): 8 s on 16 vCPUs (Intel Xeon).", "r²SCAN+rVV10 single point with independent-particle optics, 2 runs (4 atoms, 196 k-points): 14 s (1 k-point for the optics, 9 empty bands) and 57 s (21 empty bands, k·p interpolation between the k-points) on 4 vCPUs (Intel Xeon).", "Together these used 6.9 vCPU-minutes."]}}